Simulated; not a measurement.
{"formula": "CrZrS2Br2", "space_group": "Pmm2", "property": "magnetic ground state among collinear orders", "method": {"name": "r²SCAN+rVV10", "program": "dft", "known_error": "On oxides and halides that come out as metals without a U in our tests, it told rightly whether a magnet has a net moment or is an antiferromagnet in 25 of 44, and gave moments to 32 of 38 that have no magnetic order. Its competing phases and elements may have used any of our builds. Put on one zero, their energies agreed within 0.13 meV per atom in nine of ten, but about one magnetic run in fifty ended in another state."}, "notes": ["The moments are spins alone, and a site's is that within a sphere whose radius is about 0.4 of its atom's shortest bond.", "A label such as S2 counts that element's sites, in the structure's order.", "Moments that are too large can reverse the polarisation's sign, as they do in iron.", "In our tests, without rVV10, r²SCAN made most magnetic metals' net moments too large, a few by over half. A weak moment can be several times too large, and even a large one may not be real.", "Without a U, r²SCAN+rVV10 can turn an insulating oxide or halide with moments into a metal."], "caution": "Some of these results are doubtful; see the notes after them.", "structure": {"cell": {"a": 3.623, "b": 5.112, "c": 7.566}, "sites": [["Cr", "1a", 0, 0, 0], ["Zr", "1d", 0.5, 0.5, 0.2193], ["S", "1b", 0, 0.5, 0.9893], ["S", "1c", 0.5, 0, 0.2198], ["Br", "1b", 0, 0.5, 0.4851], ["Br", "1c", 0.5, 0, 0.7664]], "relaxed_in": "r²SCAN+rVV10", "starting_structure": "a calculated one from the Open Quantum Materials Database"}, "values": {"magnetic_order": "ferromagnetic", "kind_of_order_is_decided_in_this_method": false, "net_moment_μB_per_formula_unit": 3.01, "magnetisation_T": 0.25, "site_moments_μB": {"Cr": 3.07, "Zr": -0.17, "S2": -0.03, "Br2": -0.03}, "spin_polarisation_at_fermi_level_percent": -65, "list_of_orders": [{"order": "spins opposed in none of the Cr–Cr pairs at 3.62 Å, none at 5.11 Å and all at 7.56 Å", "energy_meV_per_magnetic_atom": -1.2}, {"order": "spins opposed in none of the Cr–Cr pairs at 3.62 Å, none at 5.11 Å and half at 7.56 Å", "energy_meV_per_magnetic_atom": -0.5}, {"order": "parallel spins", "energy_meV_per_magnetic_atom": 0}, {"order": "spins opposed in half of the Cr–Cr pairs at 3.62 Å, none at 5.11 Å and none at 7.56 Å", "energy_meV_per_magnetic_atom": 23}, {"order": "spins opposed in none of the Cr–Cr pairs at 3.62 Å, all at 5.11 Å and all at 7.56 Å", "energy_meV_per_magnetic_atom": 203}]}, "ground_state": {"method": "r²SCAN+rVV10", "program": "dft", "energy_above_hull_meV_per_atom": 45}, "notes_on_the_results": {"notes": ["By their coarse meshes of k-points, the list's energies can be several meV off.", "The polarisation is averaged over about 0.1 eV, and is negative since it favours the minority spin.", "The magnetic order is undecided, since the lowest states are too close to rank with confidence. One of them has opposed spins and no net moment, and the values are for another. The pairs that S bridges at over 140° are Cr–S–Cr at 5.11 Å (176°), all parallel; and Zr–S–Zr at 5.11 Å (180°), all parallel.", "This is the lowest state found from 16 collinear starts. The list's distances and energies, per Cr, are from rougher runs with fewer k-points, on the structure relaxed from parallel spins. With the two compared states relaxed and with the full k-points, the best other state lies within 0.1 meV per Cr of it. The list leaves out further states, from +23 up."]}}